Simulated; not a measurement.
{"formula": "Cs3Nd2DyO6", "space_group": "C2/m", "property": "refractive index and optical absorption", "method": {"name": "r²SCAN by independent particles, moved to HSE06's gap, without excitons, local fields, phonons or spin–orbit coupling", "program": "our DFT code", "known_error": "We have no test with 4f electrons held in the core, and in our tests on 54 other crystals with direct gaps over 1.2 eV, it missed the refractive index measured below the gap by 3% on average."}, "notes": ["The 4f electrons of Nd and Dy are held in the core, so every transition from or to them is missing, and the real crystal can absorb light below these onsets.", "The onsets share the error of HSE06's gap. In our tests on six semiconductors with 4f electrons in the core, HSE06's gap was narrower than the measured one, mostly an edge of absorption, by 0.35 eV on average and by up to 0.6.", "Coordinates of k are in the reciprocal axes of the conventional cell.", "The remaining notes are on the crystal's structure and ground state.", "Nd and Dy are calculated as trivalent, with their 4f electrons held in the core, so those moments and levels are left out. Their PAW files are pslibrary's, regenerated with an added f projector that was set by agreement with VASP.", "The gap in r²SCAN is usually too narrow, but the 4f levels that are left out, above all Pr's and Tb's, can really lie inside a wide gap, and make the real one narrower still."], "values": {"refractive_index_at_long_wavelengths": 1.92, "electronic_permittivity": 3.68, "refractive_index_at_589_nm": 1.96, "refractive_index_at_589_nm_by_polarisation": {"perpendicular to the ab plane": 1.91, "along a": 1.98, "along b": 1.98}, "birefringence_at_long_wavelengths": 0.063, "birefringence_at_589_nm": 0.066, "abbe_number": 34, "onset_of_direct_absorption_at_1_per_μm_eV": 4.06, "onset_above_band_gap_eV": 0.1, "onset_of_direct_absorption_at_10_per_μm_eV": 5.57, "direct_absorption_at_589_nm_per_μm": 0, "efficiency_of_an_ideal_solar_cell_0.5_μm_thick_by_direct_absorption_percent": 0.0}, "structure": {"cell": {"a": 6.29, "b": 10.894, "c": 7.202, "beta": 106.91}, "sites": [["Cs", "2a", 0, 0, 0], ["Cs", "4g", 0, 0.3341, 0], ["Nd", "4h", 0, 0.1667, 0.5], ["Dy", "2d", 0, 0.5, 0.5], ["O", "4i", 0.234, 0, 0.6688], ["O", "8j", 0.2171, 0.3389, 0.6681]], "relaxed_in": "r²SCAN", "starting_structure": "a calculated one from the Alexandria database"}, "ground_state": {"method": "r²SCAN", "program": "our DFT code", "energy_above_hull_meV_per_atom": 8, "magnetic_order_without_4f_moments": "none"}, "notes_on_the_results": {"notes": ["Every transition is moved up by 0.92 eV, which makes the least direct gap 4.02 eV, as in HSE06. The band gap in HSE06 is 3.96 eV, and without phonons nothing is absorbed between the two.", "The transition across r²SCAN's least direct gap, at the zone-boundary point k = (0, 1, 0), is weak: its Kane energy 2|p|²/m is 0.38 eV, as a mean over polarisations. The first transition at that point whose mean Kane energy is 1 eV or more lies 2.90 eV higher.", "Some polarisation reaches 1 per μm at 4.02 eV, and at 4.12 eV all of them do, a spread of 0.10 eV. The first polarisation lies nearly perpendicular to the ab plane and the last along b, 90° apart.", "Up to 11 eV, the mean ε₂, smoothed by 0.1 eV, has a peak of 5.9 at 8.6 eV."]}, "run_times": {"this_property": ["Our DFT code, HSE06 single point with band energies (12 atoms, 3×3×3 k-mesh, bands at 8 k-points): 1.7 min on 16 vCPUs (Intel Xeon).", "Our DFT code, r²SCAN single point with independent-particle optics (12 atoms, 84 k-points, 109 bands, k·p interpolation between the k-points): 2.4 min on 4 vCPUs (Intel Xeon).", "Our DFT code, r²SCAN single point with independent-particle optics (12 atoms, 84 k-points, 1 k-point for the optics, 37 empty bands): 34 s on 4 vCPUs (Intel Xeon).", "Together these used 39 vCPU-minutes."]}}